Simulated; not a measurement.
{"formula": "TaTe3", "space_group": "Cmcm", "property": "electron–phonon coupling and superconductivity", "method": {"name": "Harmonic phonons and their coupling to the electrons by linear response in PBEsol, with spin–orbit coupling, and then the isotropic Eliashberg equations, with an assumed μ* of 0.13, the conventional value (arXiv:cond-mat/9604124), which we take at the phonons' root mean square energy", "program": "dft", "known_error": "In our tests on 11 heavy superconductors it gave 0.4 to 3.4 times the measured transition temperatures, and typically 0.8 times."}, "notes": ["The mesh of phonons stands for a supercell 11 Å wide. The electrons' smearing of 0.4 eV, with which the phonons were calculated, can hide a weak charge-density wave. For the sums over the Fermi surface, the phonons and their coupling were interpolated onto a much denser mesh.", "With an eighth of the points on the mesh for the Fermi surface, λ comes out within 1%, and the transition within 0.1 K. The full mesh's density of states is within 3% of the converged one. The phonons' own mesh wasn't refined. At q = (0, 1, 0), q = (0, 1, 0.5), q = (0.5, 0.5, 0) and q = (0.5, 0.5, 0.5) in the reciprocal axes of the cell that is given, where a distortion would double the primitive cell, the phonons are merely interpolated, so an instability there could be missed.", "A transition temperature of zero means that none was found down to 0.1 K.", "Our own script gets the gap at 0 K, which is Δ and not 2Δ, from the isotropic transition by Mitrović's fit, the coherence length from that gap, and the penetration depth from λ and the plasma energy, as means over directions for a crystal without defects.", "It's in PBEsol since we don't run r²SCAN's linear response with spin–orbit coupling."], "caution": "Some of these results are doubtful; see the notes after them.", "values": {"electron_phonon_coupling_lambda": 0.39, "lambda_by_the_element_that_moves": {"Ta": 0.09, "Te": 0.3}, "three_lowest_branches_share_of_lambda_percent": 20, "most_strongly_coupled_share_of_the_zone_that_gives_half_of_lambda_percent": 28, "superconducting_temperature_K": 0.17, "superconducting_temperature_at_other_mu_star_K": {"0.10": 0.43, "0.16": 0}, "superconducting_temperature_anisotropic_K": 0.18, "superconducting_temperature_by_mcmillans_formula_K": 0.21, "superconducting_temperature_by_allen_and_dynes_formula_K": 0.21, "superconducting_gap_meV": 0.026, "london_penetration_depth_nm": 80, "coherence_length_nm": 2500, "sommerfeld_coefficient_with_phonon_enhancement_mJ_per_K2_per_mol_of_formula_units": 5.7, "states_of_both_spins_at_fermi_level_per_eV_per_atom": 0.43, "plasma_energy_eV": 2.9, "root_mean_square_fermi_speed_1e6_m_per_s": 0.44, "coupling_weighted_logarithmic_mean_phonon_energy_meV": 11, "coupling_weighted_root_mean_square_phonon_energy_meV": 14, "lambda_times_mean_square_phonon_energy_meV2": 71, "phonon_energy_below_which_half_of_lambda_lies_meV": 12, "highest_phonon_energy_meV": 24}, "structure": {"cell": {"a": 3.641, "b": 13.544, "c": 8.717}, "sites": [["Ta", "4c", 0, 0.2378, 0.25], ["Te", "4c", 0, 0.5817, 0.25], ["Te", "8f", 0, 0.1491, 0.5663]], "relaxed_in": "r²SCAN+rVV10", "starting_structure": "a calculated one from the Alexandria database"}, "ground_state": {"method": "r²SCAN+rVV10", "program": "dft", "energy_above_hull_meV_per_atom": 15, "magnetic_order": "none"}, "notes_on_the_results": {"notes": ["The values aren't for the structure given, but for the one to which it relaxes again in PBEsol without dispersion forces or spin–orbit coupling, where its volume is 4.6% smaller and its atoms move by up to 0.11 Å.", "The anisotropic transition temperature is from equations that let the gap vary over the Fermi surface, and follow the density of states away from the Fermi level. At a quarter of that temperature, the middle 90% of the states at the Fermi level have gaps of 0.023 to 0.035 meV, a spread of 47% of their mean. With a transition under 1 K, that spread is unsure, and isn't among the values.", "The remaining notes are on the crystal's structure and ground state.", "Another structure of this formula, one built by analogy with a form of TaSe₃, in space group P2_1/m, lies 13 meV per atom below the crystal."]}, "run_times": {"this_property": ["PBEsol single point (8 atoms, 40 k-points): 11 s on 4 vCPUs (Intel Xeon).", "PBEsol relaxation (8 atoms, 240 k-points, 7 steps): 40 s on 4 vCPUs (Intel Xeon).", "PBEsol relaxation (8 atoms, 450 k-points, 7 steps): 13 s on 16 vCPUs (AMD EPYC).", "PBEsol+SOC DFPT electron–phonon coupling with its ground state, Boltzmann resistivity and Eliashberg equations (8 atoms, 270 k-points, 10-point q-mesh, 5,120-point fine k- and q-mesh): 90 min on 60 vCPUs (Intel Xeon).", "Together these used 90 vCPU-hours."]}}